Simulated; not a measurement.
{"material": "amorphous SiO₂/largely crystalline HfO₂ with an oxide layer of 50% P and 50% Yb, at 3.6×10¹⁴ cations/cm²", "family": "thinner and thicker dipole layers between amorphous silica and largely crystalline hafnia", "design": {"dopant": "P", "codopant": "Yb", "share": 50, "cations": 4}, "added_cations_1e14_per_cm2": {"P": 1.81, "Yb": 1.81}, "method": "Learned potentials made this structure. NEP89 quenched the two films, and PET-MAD relaxed them, and then, with every mass set to 25 u, melted the middle of the stack at 5000 K, held it at 3200 K for 4.5 ps, cooled it to 1400 K in 9 ps and then to 100 K, and relaxed it. r²SCAN in VASP at 420 eV (PAW, Γ point, dipole correction) then relaxed it for up to 12 steps, towards 0.12 eV/Å. Atoms tagged 0 stayed where the potentials put them, and those tagged 2 moved as one body. A threshold shift is the vacuum step of a blank, which is the same stack with a layer of HfO₂, less this stack's. The learned potential is poor for open 4f shells, so it melted Lu in place of Yb, and only the DFT relaxation tells the two apart. There Yb is trivalent, with its 4f electrons held in the core, so their levels are left out of the gap. In trials with P alone, at eight cations a cell, no chain of bonds joined the silica to the hafnia in 3 of 16 cells. The shift of such a cell is that of two separate faces with the oxide between them, and not of a bonded gate stack. Our DFT code has no PAW file of Eu, Gd or Yb with 4f in the core, so VASP calculated these cells. The undoped ones are our DFT code's. The blank's layer has as many cations as this one. What HSE06 adds to the blank is taken from a blank with eight. No cell was tested for whether bonds still join the silica to the hafnia.", "check_against_measurements": "At this dose the method failed its check. With La, Al and Y, mean shifts from the blank were 0.165 V off, where predicting no shift gives 0.166, though the three came out in the measured order. From the stack with no layer, which wasn't the check's zero, they were 0.05 V off. The measured values were interpolated or scaled from other doses, and the other elements and quantities are unchecked at this one. No measured shift was compared for P. No measured shift was compared for Yb.", "limits": "There is no silicon channel, gate metal or fixed charge, and the layer was put at the interface by hand. The potentials have no explicit long-range electrostatics. PET-MAD's energies favour large dipoles more than r²SCAN's do, so it probably exaggerates differences between layers. The slab's free faces can set its gap. The melt's height is fixed by an assumed volume for each oxide, which the added thickness mostly repeats.", "note": "This is one small glass. Its step scatters from glass to glass by 0.6 to 1.2 V, depending on the layer, so only the mean of many is a prediction. A state's shares are of its weight inside VASP's PAW spheres, and another division would give other shares.", "zero_of_the_shifts": "The blank only adds HfO₂ to HfO₂, which should shift nothing, yet its vacuum step lies 0.21 ± 0.05 V from that of the stack with no layer, for an unknown cause. So the zero of these shifts is unsure by about that much, and those from the blank were mostly more negative than the measured ones. This layer's mean shift is negative from the blank and positive from the stack with no layer, so the calculation doesn't show which way it moves a threshold.", "threshold_shift_of_all_cells_V": {"mean": -0.205, "standard_error": 0.078, "cells": 126, "mean_from_the_stack_with_no_layer": 0.014}, "r2SCAN": {"vacuum_step_hafnia_less_silica_eV": -1.619, "slab_gap_eV": 4.291, "highest_filled_state_shares": {"O": 0.9, "Si": 0.0, "Hf": 0.1, "P": 0.0, "Yb": 0.0}, "lowest_empty_state_shares": {"O": 0.15, "Si": 0.0, "Hf": 0.85, "P": 0.0, "Yb": 0.0}, "threshold_shift_V": 0.396, "largest_force_left_eV_per_angstrom": 0.441, "dopants": {"P": {"effective_coordination_number": 3.92, "oxygen_bond_angstrom": 1.537, "share_of_its_oxygens_on_Si": 0.25, "share_of_its_oxygens_on_Hf": 0.5}, "Yb": {"effective_coordination_number": 4.45, "oxygen_bond_angstrom": 2.12, "share_of_its_oxygens_on_Si": 0.33, "share_of_its_oxygens_on_Hf": 0.67}}, "Si_O_Si_bridges": 42, "oxygens_on_one_Si": 12, "O_O_bonds": 0}, "structure_from_the_learned_potentials": {"cell_angstrom": [10.5, 10.5, 28.0], "elements": "O O Si O Si O Si O O O O Si O Si O O Si O O O O O O Si O O O O Si O O O Si Si Si O O Si O O Si O Si O O Si Si O O Si O Si Si O Si Si O O O O O O O O O O O Si O O Si Si Hf O O Hf O Hf Hf O O O O O O Hf O Hf O O O O O Hf Hf O Hf Hf O O Hf Hf O O Hf Hf Hf O O Hf O Hf O O O O O O Hf Hf O O O Hf O Hf O O O O O O O O O O O O Hf O O O Hf Hf P O O O O Yb O P O O Yb O", "tags": "111000110001001010101111110011110111101001001100010100001011100110110101222222112212222211212222122111211211212111222212121211211121111121121121111111111111", "positions_angstrom": [[7.122, 3.102, 10.457], [2.917, 5.709, 9.966], [10.118, 6.752, 15.131], [10.055, 2.446, 8.95], [4.059, 4.326, 6.0], [10.076, 6.903, 7.792], [6.462, 3.145, 14.438], [8.333, 1.582, 12.285], [9.13, 8.247, 5.914], [6.52, 6.773, 7.755], [8.006, 0.011, 5.846], [1.382, 5.897, 10.445], [5.602, 4.932, 5.935], [1.937, 6.441, 5.692], [1.098, 7.366, 9.775], [5.473, 0.71, 6.583], [7.752, 7.963, 13.875], [7.048, 4.171, 7.987], [9.553, 6.705, 16.672], [9.766, 10.467, 7.698], [9.204, 0.401, 10.14], [7.209, 3.696, 13.1], [5.298, 2.183, 8.938], [3.753, 1.783, 9.297], [2.984, 3.161, 9.636], [9.353, 4.1, 17.803], [3.003, 5.303, 5.154], [2.064, 6.485, 7.318], [8.711, 0.148, 11.637], [9.304, 3.888, 11.441], [0.494, 4.767, 9.65], [7.118, 3.869, 15.691], [3.913, 1.186, 6.427], [7.165, 8.293, 11.055], [6.211, 3.501, 9.203], [5.002, 0.118, 12.767], [3.379, 2.169, 12.852], [9.46, 9.825, 6.208], [7.443, 7.43, 12.382], [7.665, 1.368, 8.04], [1.809, 9.397, 5.95], [8.125, 7.859, 9.782], [6.841, 5.403, 6.932], [6.835, 9.361, 7.959], [7.314, 9.838, 11.454], [10.486, 3.366, 10.268], [6.793, 7.977, 8.814], [0.389, 10.054, 5.425], [3.007, 0.001, 5.717], [5.818, 0.014, 14.148], [3.948, 2.685, 5.708], [3.62, 4.564, 9.112], [1.074, 7.456, 8.153], [0.328, 6.162, 5.388], [9.141, 1.09, 8.715], [9.542, 6.713, 6.266], [2.401, 10.152, 12.692], [3.537, 4.511, 7.481], [5.165, 4.673, 9.594], [6.407, 1.499, 14.507], [0.922, 2.823, 11.478], [3.166, 1.264, 7.872], [1.465, 8.93, 7.513], [3.646, 0.811, 10.584], [1.14, 5.681, 12.028], [2.218, 7.992, 5.188], [9.769, 9.876, 12.505], [7.939, 3.068, 11.825], [8.254, 5.712, 6.152], [4.867, 9.792, 15.288], [6.946, 0.243, 7.089], [3.547, 0.621, 12.205], [9.766, 8.759, 22.408], [2.762, 2.262, 20.839], [8.011, 4.666, 22.835], [8.014, 0.852, 21.32], [9.76, 2.264, 20.836], [4.513, 0.852, 21.323], [5.416, 7.66, 15.75], [6.183, 1.226, 17.24], [2.762, 7.51, 20.823], [1.014, 9.904, 22.84], [0.98, 8.648, 18.37], [8.017, 9.908, 22.841], [9.764, 4.983, 21.02], [6.264, 8.761, 22.412], [6.262, 10.237, 21.031], [1.015, 6.098, 21.303], [0.18, 2.552, 14.597], [1.293, 3.435, 19.074], [4.51, 9.908, 22.846], [4.008, 3.248, 18.434], [9.769, 7.51, 20.82], [2.764, 3.515, 22.421], [6.263, 3.519, 22.416], [8.011, 2.222, 22.792], [2.538, 1.654, 18.558], [9.762, 3.516, 22.418], [9.765, 10.237, 21.024], [6.173, 6.544, 17.272], [2.695, 6.198, 15.279], [5.946, 2.484, 18.781], [4.515, 2.22, 22.796], [6.709, 4.166, 18.434], [2.839, 7.963, 18.676], [1.014, 0.851, 21.318], [10.029, 2.501, 18.659], [0.842, 0.913, 19.267], [1.014, 7.462, 22.779], [6.628, 7.822, 18.737], [1.014, 4.66, 22.836], [7.791, 5.083, 17.148], [2.415, 5.015, 16.75], [4.488, 0.945, 19.216], [6.264, 4.984, 21.015], [8.016, 7.468, 22.774], [6.259, 2.263, 20.836], [2.765, 4.98, 21.022], [2.708, 4.779, 18.647], [8.014, 6.101, 21.301], [10.177, 5.32, 14.414], [4.515, 4.664, 22.837], [8.09, 6.366, 19.11], [2.763, 8.759, 22.411], [8.079, 1.405, 19.105], [0.606, 4.017, 13.113], [1.009, 2.217, 22.793], [6.478, 9.08, 17.067], [1.203, 6.256, 19.155], [0.618, 0.201, 15.323], [6.266, 7.513, 20.822], [8.441, 8.873, 18.632], [4.906, 3.663, 14.188], [4.704, 8.811, 18.83], [9.344, 7.938, 14.265], [2.5, 4.146, 14.062], [4.517, 7.467, 22.774], [3.464, 7.54, 16.712], [4.758, 10.289, 17.392], [2.764, 10.235, 21.027], [7.104, 6.946, 14.918], [2.837, 10.451, 17.517], [4.514, 6.099, 21.301], [9.973, 7.466, 18.641], [0.286, 1.602, 15.8], [3.391, 2.063, 15.396], [4.063, 6.223, 19.179], [7.095, 9.453, 14.127], [1.126, 7.432, 14.947], [8.03, 0.113, 17.438], [5.799, 8.072, 10.14], [3.527, 2.929, 14.213], [4.357, 6.668, 14.422], [1.166, 2.168, 16.933], [0.809, 9.4, 13.724], [9.443, 1.483, 16.637]]}, "structure_after_r2SCAN": {"cell_angstrom": [10.5, 10.5, 28.0], "elements": "O O Si O Si O Si O O O O Si O Si O O Si O O O O O O Si O O O O Si O O O Si Si Si O O Si O O Si O Si O O Si Si O O Si O Si Si O Si Si O O O O O O O O O O O Si O O Si Si Hf O O Hf O Hf Hf O O O O O O Hf O Hf O O O O O Hf Hf O Hf Hf O O Hf Hf O O Hf Hf Hf O O Hf O Hf O O O O O O Hf Hf O O O Hf O Hf O O O O O O O O O O O O Hf O O O Hf Hf P O O O O Yb O P O O Yb O", "tags": "111000110001001010101111110011110111101001001100010100001011100110110101222222112212222211212222122111211211212111222212121211211121111121121121111111111111", "positions_angstrom": [[7.182, 3.066, 10.398], [2.918, 5.716, 9.956], [10.042, 6.703, 15.069], [10.055, 2.446, 8.95], [4.059, 4.326, 6.0], [10.076, 6.903, 7.792], [6.383, 3.106, 14.378], [8.326, 1.578, 12.295], [9.13, 8.247, 5.914], [6.52, 6.773, 7.755], [8.006, 0.011, 5.846], [1.384, 5.892, 10.445], [5.602, 4.932, 5.935], [1.937, 6.441, 5.692], [1.093, 7.36, 9.776], [5.473, 0.71, 6.583], [7.684, 7.939, 13.852], [7.048, 4.171, 7.987], [9.464, 6.632, 16.596], [9.766, 10.467, 7.698], [9.177, 0.404, 10.137], [7.069, 3.664, 13.009], [5.291, 2.174, 8.948], [3.74, 1.785, 9.291], [2.977, 3.164, 9.633], [9.199, 4.037, 17.791], [3.003, 5.303, 5.154], [2.064, 6.485, 7.318], [8.679, 0.146, 11.628], [9.306, 3.877, 11.471], [0.486, 4.764, 9.654], [7.106, 3.802, 15.606], [3.913, 1.186, 6.427], [7.121, 8.303, 11.047], [6.216, 3.488, 9.195], [4.947, 0.032, 12.689], [3.426, 2.165, 12.776], [9.46, 9.825, 6.208], [7.353, 7.421, 12.363], [7.665, 1.368, 8.04], [1.809, 9.397, 5.95], [8.111, 7.86, 9.796], [6.841, 5.403, 6.932], [6.835, 9.361, 7.959], [7.277, 9.847, 11.448], [10.487, 3.357, 10.262], [6.793, 7.977, 8.814], [0.389, 10.054, 5.425], [3.007, 0.001, 5.717], [5.741, -0.034, 14.085], [3.948, 2.685, 5.708], [3.624, 4.564, 9.113], [1.074, 7.456, 8.153], [0.328, 6.162, 5.388], [9.141, 1.09, 8.715], [9.542, 6.713, 6.266], [2.322, 10.187, 12.654], [3.537, 4.511, 7.481], [5.168, 4.653, 9.607], [6.314, 1.458, 14.422], [0.916, 2.794, 11.467], [3.166, 1.264, 7.872], [1.465, 8.93, 7.513], [3.604, 0.78, 10.54], [1.148, 5.663, 12.029], [2.218, 7.992, 5.188], [9.727, 9.832, 12.469], [7.922, 3.054, 11.806], [8.254, 5.712, 6.152], [4.765, 9.726, 15.188], [6.946, 0.243, 7.089], [3.508, 0.603, 12.154], [9.6, 8.65, 22.277], [2.596, 2.152, 20.708], [7.845, 4.556, 22.703], [7.848, 0.742, 21.188], [9.594, 2.154, 20.705], [4.347, 0.742, 21.191], [5.318, 7.595, 15.647], [5.999, 1.142, 17.126], [2.596, 7.4, 20.692], [0.848, 9.794, 22.709], [0.87, 8.528, 18.246], [7.851, 9.798, 22.709], [9.598, 4.873, 20.889], [6.098, 8.651, 22.281], [6.096, 10.127, 20.899], [0.849, 5.988, 21.171], [0.047, 2.533, 14.51], [1.128, 3.331, 18.973], [4.344, 9.798, 22.714], [3.829, 3.146, 18.329], [9.603, 7.4, 20.689], [2.598, 3.406, 22.29], [6.097, 3.409, 22.285], [7.846, 2.112, 22.66], [2.369, 1.564, 18.434], [9.596, 3.407, 22.287], [9.599, 10.127, 20.893], [6.045, 6.48, 17.18], [2.618, 6.144, 15.175], [5.759, 2.383, 18.659], [4.349, 2.11, 22.665], [6.508, 4.063, 18.307], [2.72, 7.827, 18.57], [0.848, 0.741, 21.187], [9.865, 2.404, 18.554], [0.682, 0.814, 19.144], [0.848, 7.352, 22.647], [6.484, 7.752, 18.63], [0.848, 4.55, 22.705], [7.653, 5.013, 17.119], [2.29, 4.998, 16.66], [4.32, 0.844, 19.098], [6.098, 4.874, 20.883], [7.85, 7.358, 22.642], [6.093, 2.153, 20.704], [2.6, 4.871, 20.891], [2.527, 4.667, 18.544], [7.848, 5.991, 21.169], [10.104, 5.287, 14.327], [4.349, 4.555, 22.705], [7.931, 6.282, 18.998], [2.597, 8.649, 22.279], [7.915, 1.289, 18.987], [0.541, 3.979, 13.059], [0.843, 2.107, 22.662], [6.304, 9.009, 16.997], [1.033, 6.143, 19.055], [0.472, 0.18, 15.201], [6.1, 7.404, 20.69], [8.31, 8.776, 18.476], [4.819, 3.638, 14.25], [4.532, 8.72, 18.736], [9.274, 7.903, 14.224], [2.426, 4.077, 14.002], [4.351, 7.357, 22.642], [3.381, 7.481, 16.599], [4.58, 10.203, 17.289], [2.598, 10.125, 20.896], [7.028, 6.913, 14.877], [2.676, 10.412, 17.354], [4.348, 5.99, 21.17], [9.844, 7.392, 18.538], [0.13, 1.566, 15.694], [3.254, 1.968, 15.3], [3.9, 6.104, 19.061], [7.045, 9.435, 14.124], [1.052, 7.379, 14.894], [7.857, 0.039, 17.293], [5.773, 8.084, 10.115], [3.459, 2.877, 14.166], [4.272, 6.616, 14.316], [1.002, 2.113, 16.837], [0.764, 9.326, 13.668], [9.286, 1.431, 16.516]]}, "run_times": ["melt and quench of 2 cells with the learned potential PET-MAD, 64 runs (156 atoms): 1,892 to 5,159 s each on 4 vCPUs (AMD EPYC, Intel Xeon).", "r²SCAN relaxation in VASP, 128 runs (156 atoms): 728 to 9,802 s each on 16 vCPUs (AMD EPYC, Intel Xeon).", "HSE06 single point in VASP, 4 runs (156 atoms): 1,035 to 1,265 s each on 16 vCPUs (AMD EPYC, Intel Xeon)."]}